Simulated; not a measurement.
{"formula": "Pb7Sb8S19", "space_group": "C2/c", "property": "orbital make-up of the electronic states", "method": {"name": "r²SCAN+rVV10, with Löwdin's projections of the states", "program": "our DFT code", "known_error": "In our tests on 61 crystals, our DFT code and VASP agreed within 0.05 eV on a centre and 1 point on a share nine times in ten, but another choice of orbitals often changes a share by 10 to 60% of itself, and typically moves a centre by 0.1 eV, or by 0.3 for an early metal's d and 0.7 for a metal's p."}, "notes": ["Our DFT code projects the states on free atoms' orbitals, made orthogonal by Löwdin's method, and our own script averages over energy, so counts and shares are approximate.", "A shell's centre is the mean energy of the middle 80% of its filled states, over all its element's atoms, and its marks are the means around their 10% and 90% points. Its count includes its share of the bonds, so a formally empty shell has one too.", "Energies are from the valence-band top, and states are counted down to −17 eV. A shell may have gaps between its marks, so its centre is a mean and needn't be a level. Weight in a distant band can pull a mark far out, and the centre too.", "The shares of the highest filled and the lowest empty state are means over any states that are degenerate with them. Those within 0.3 eV can differ, since a flatter band nearby can outweigh that state.", "The rest of the states lies in shells that aren't named, such as most elements' outer s, or in no orbital, as between the atoms.", "These states are calculated without spin–orbit coupling, which would split Pb 6p and Sb 5p."], "caution": "The crystal's structure or ground state is in some doubt; see the notes after the results.", "values": {"filled_shells": {"Pb 6s": {"electrons_per_atom": 1.9, "centre_eV": -6.89, "lower_mark_eV": -9.5, "upper_mark_eV": -1.3}, "Pb 6p": {"electrons_per_atom": 1.5, "centre_eV": null, "lower_mark_eV": null, "upper_mark_eV": -1.3}, "Sb 5s": {"electrons_per_atom": 1.8, "centre_eV": -8.4, "lower_mark_eV": -13.8, "upper_mark_eV": -1.5}, "Sb 5p": {"electrons_per_atom": 2.4, "centre_eV": null, "lower_mark_eV": null, "upper_mark_eV": -1.5}, "S 3p": {"electrons_per_atom": 4.6, "centre_eV": -2.49, "lower_mark_eV": -5.9, "upper_mark_eV": -0.7}}, "shares_within_0.3_eV_of_the_valence_band_top_percent": {"S 3p": 73, "Sb 5s": 10, "Sb 5p": 6, "Pb 6s": 6, "Pb 6p": 2, "the rest": 3}, "shares_within_0.3_eV_of_the_conduction_band_bottom_percent": {"Sb 5p": 54, "S 3p": 18, "Pb 6p": 12, "Sb 5s": 2, "Pb 6s": 1, "the rest": 14}, "shares_of_the_highest_filled_state_percent": {"S 3p": 74, "Sb 5s": 12, "Pb 6s": 5, "Sb 5p": 5, "Pb 6p": 1, "the rest": 2}, "shares_of_the_lowest_empty_state_percent": {"Sb 5p": 58, "S 3p": 18, "Pb 6p": 8, "Sb 5s": 3, "the rest": 12}}, "structure": {"cell": {"a": 13.588, "b": 11.926, "c": 21.462, "beta": 91.03}, "sites": [["Pb", "4e", 0, 0.0007, 0.25], ["Pb", "8f", 0.0831, 0.3274, 0.871], ["Pb", "8f", 0.1459, 0.272, 0.0732], ["Pb", "8f", 0.1948, 0.4328, 0.6889], ["Sb", "8f", 0.0906, 0.3147, 0.3231], ["Sb", "8f", 0.1177, 0.0164, 0.9482], ["Sb", "8f", 0.1241, 0.4013, 0.5005], ["Sb", "8f", 0.1473, 0.1158, 0.6044], ["S", "4e", 0, 0.4432, 0.25], ["S", "8f", -0.0003, 0.2281, 0.9746], ["S", "8f", 0.0431, 0.4939, 0.0825], ["S", "8f", 0.0388, 0.0504, 0.1185], ["S", "8f", 0.0834, 0.2254, 0.6904], ["S", "8f", 0.1465, 0.1813, 0.2467], ["S", "8f", 0.1799, 0.1133, 0.8577], ["S", "8f", 0.2182, 0.4611, 0.3202], ["S", "8f", 0.2282, 0.159, 0.4268], ["S", "8f", 0.2253, 0.397, 0.9776]], "relaxed_in": "r²SCAN+rVV10", "starting_structure": "a measured one from the Crystallography Open Database"}, "ground_state": {"method": "r²SCAN+rVV10", "program": "our DFT code", "energy_above_hull_meV_per_atom": 9, "magnetic_order": "none"}, "notes_on_the_results": {"notes": ["Part of Pb 6p lies far down, among the s bands, which pull its lower mark down to −12.9 eV, and can pull its centre too, which comes out at −4.07 eV, so neither is given as a value.", "Part of Sb 5p lies far down, among the s bands, which pull its lower mark down to −12.3 eV, and can pull its centre too, which comes out at −4.44 eV, so neither is given as a value.", "The remaining notes are on the crystal's structure and ground state.", "Spin–orbit coupling narrows the gap in r²SCAN+rVV10 little, if at all. In our tests on such compounds of Pb, Bi or Po, that gap was typically 20 to 30% narrower than HSE06's, which may itself be too wide."]}, "run_times": {"this_property": ["Our DFT code, r²SCAN+rVV10 single point with density of states (68 atoms, 3×3×3 k-mesh, 147-point k-mesh for the density of states): 27 min on 16 vCPUs (Intel Xeon)."]}}